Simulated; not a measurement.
{"formula": "Mg8ZnGa2", "space_group": "C2/m", "property": "surface energy and work function", "of": {"face": "(1 0 0)", "termination": "Mg, with Ga at 0.15 Å, Mg at 0.35 Å and Mg at 1.36 Å beneath it as cut"}, "method": {"name": "r²SCAN on a slab", "program": "dft", "known_error": "In our r²SCAN tests, work functions were 0.2 eV too low on average and up to 0.7 (37 faces of 16 crystals), and five elements' mean surface energies within 21% of measurement; compounds' are untested."}, "notes": ["The surface stress is rough: in our test on one face of a metal, it went from 0.8 to 1.9 N/m with the mesh and the thickness.", "The cut breaks 19.6 Mg–Ga (2.77 to 3.01 Å) and 19.6 Mg–Mg (3.13 to 3.34 Å) bonds per nm², for the two new faces together.", "The slab is bare and stoichiometric. A learned potential (PET-OMat) chose its cut and starting positions, from which r²SCAN relaxed it. A reconstruction may have been missed, and no other thickness was tried."], "values": {"surface_energy_J_per_m2": 0.76, "work_function_eV": 3.85, "tensile_surface_stress_averaged_over_directions_N_per_m": 0.1, "outer_atoms_move_out_from_slab_middle_A": {"Mg": -0.25}}, "structure": {"cell": {"a": 15.764, "b": 4.564, "c": 6.719, "beta": 113.09}, "sites": [["Mg", "4i", 0.0958, 0, 0.4467], ["Mg", "4i", 0.1659, 0, 0.9365], ["Mg", "4i", 0.3101, 0, 0.7235], ["Mg", "4i", 0.4761, 0, 0.2172], ["Zn", "2a", 0, 0, 0], ["Ga", "4i", 0.3207, 0, 0.321]], "relaxed_in": "r²SCAN", "starting_structure": "a calculated one from the Alexandria database", "slab": {"atoms": 22, "thickness_A": 14.5, "surface_cell": {"a": 4.56, "b": 6.72, "gamma": 90.0}}}, "ground_state": {"method": "r²SCAN", "program": "dft", "energy_above_hull_meV_per_atom": 33, "magnetic_order": "none"}, "run_times": {"this_property": ["The learned potential PET-OMat, first guess at the structure, which DFT may not use (11 atoms): 10 s on 4 vCPUs (AMD EPYC).", "The learned potential PET-OMat, screening and relaxations of candidate slabs, 4 runs (at most 112 atoms): from 60 s (1 face) to 8.3 min (15 faces) on 16 vCPUs (Intel Xeon), summing to 14 min.", "r²SCAN relaxation in a fixed cell, 3 runs (cell with vacuum): from 35 s (22 atoms, 48 k-points, 5 steps) to 50 s (55 atoms, 18 k-points, 4 steps) on 16 vCPUs (Intel Xeon), summing to 2.1 min.", "r²SCAN single point, 6 runs: from 30 s (22 atoms, 84 k-points, cell with vacuum) to 73 s (55 atoms, 36 k-points, cell with vacuum) on 16 vCPUs (Intel Xeon), summing to 4.2 min.", "Together these used 5.5 vCPU-hours.", "These runs were for 3 cuts of its faces together."]}}